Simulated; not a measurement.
{"formula": "NbVNi6", "space_group": "Pmm2", "property": "magnetic ground state among collinear orders", "method": {"name": "r²SCAN", "program": "dft", "known_error": "On metals of V to Ni other than oxides and halides in our tests, it told rightly whether a magnet has a net moment or is an antiferromagnet in 82 of 96, made strong magnets' net moments 14% too large on average, and gave moments to 13 of 22 that have no magnetic order. Its competing phases and elements may have used any of our builds. Put on one zero, their energies agreed within 0.13 meV per atom in nine of ten, but about one magnetic run in fifty ended in another state."}, "values": {"magnetic_order": "none", "kind_of_order_is_decided_in_this_method": true, "net_moment_μB_per_formula_unit": 0.0}, "structure": {"cell": {"a": 4.138, "b": 5.009, "c": 4.426}, "sites": [["Nb", "1a", 0, 0, 0], ["V", "1d", 0.5, 0.5, 0.3052], ["Ni", "1b", 0, 0.5, 0.9891], ["Ni", "1c", 0.5, 0, 0.3413], ["Ni", "2g", 0, 0.2569, 0.493], ["Ni", "2h", 0.5, 0.2587, 0.8143]], "relaxed_in": "r²SCAN", "starting_structure": "a calculated one from the Alexandria database"}, "ground_state": {"method": "r²SCAN", "program": "dft", "energy_above_hull_meV_per_atom": 16}, "notes_on_the_results": {"notes": ["No lower state came from starting with parallel or opposed spins. The first, coarse run had moments, which died in the relaxation."]}}